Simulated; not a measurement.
{"formula": "BaSr2Pd2", "space_group": "Cmc2_1", "property": "Bader charges", "method": {"name": "r²SCAN+rVV10, with Bader's analysis of the density", "program": "our DFT code", "known_error": "In our tests on over 100 crystals, our DFT code's and VASP's mean charges of an element differed by 0.01 e in the median, and by about 0.3 e at most, in perchlorates, where our DFT code's match a calculation with all the electrons."}, "notes": ["Sites are numbered by element in the order of the structure's list, and are given only where an element's atoms differ by 0.05 e or more.", "A Bader charge is not an oxidation state: in a salt it's usually smaller, and in an alloy it also counts how the atoms share the space.", "Our own script averages the atoms' charges, and gives any maximum of the density on a bond between two like atoms of a non-metal or metalloid to those atoms.", "Electrons between the atoms, as in an electride, count as an atom's unless the density has a maximum there."], "structure": {"cell": {"a": 4.513, "b": 23.548, "c": 6.345}, "sites": [["Ba", "4a", 0, 0.1072, 0], ["Sr", "4a", 0, 0.2713, 0.2202], ["Sr", "4a", 0, 0.4351, 0.9934], ["Pd", "4a", 0, 0.1539, 0.4954], ["Pd", "4a", 0, 0.3234, 0.7294]], "relaxed_in": "r²SCAN+rVV10", "starting_structure": "a calculated one from the Alexandria database"}, "values": {"mean_charges_e": {"Ba": 0.9, "Sr": 0.95, "Pd": -1.4}, "charges_of_unlike_sites_e": {"Sr1": 1.29, "Sr2": 0.6, "Pd1": -1.43, "Pd2": -1.37}, "mean_basin_volumes_Å3": {"Ba": 36.4, "Sr": 31.7, "Pd": 34.4}}, "ground_state": {"method": "r²SCAN+rVV10", "program": "our DFT code", "energy_above_hull_meV_per_atom": 36, "magnetic_order": "none"}, "run_times": {"this_property": ["Our DFT code, r²SCAN+rVV10 single point with Bader charges (10 atoms, 336 k-points): 20 s on 16 vCPUs (AMD EPYC)."]}}